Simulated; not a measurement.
{"formula": "HfPd8Sn2", "space_group": "C2/m", "property": "orbital make-up of the electronic states", "method": {"name": "r²SCAN, with Löwdin's projections of the states", "program": "our DFT code", "known_error": "In our tests on 61 crystals, our DFT code and VASP agreed within 0.05 eV on a centre and 1 point on a share nine times in ten, but another choice of orbitals often changes a share by 10 to 60% of itself, and typically moves a centre by 0.1 eV, or by 0.3 for an early metal's d and 0.7 for a metal's p."}, "notes": ["Our DFT code projects the states on free atoms' orbitals, made orthogonal by Löwdin's method, and our own script averages over energy, so counts and shares are approximate.", "A shell's centre is the mean energy of the middle 80% of its filled states, over all its element's atoms, and its marks are the means around their 10% and 90% points. Its count includes its share of the bonds, so a formally empty shell has one too.", "Energies are from the Fermi level, and states are counted down to −12 eV, or −17 for Hf 5d, Sn 5s and Sn 5p. A shell may have gaps between its marks, so its centre is a mean and needn't be a level. Weight in a distant band can pull a mark far out, and the centre too.", "Densities of states are of both spins, and are converged to about 5%, except beside narrow peaks and in dips. Those at the Fermi level are averaged over about 0.1 eV, so beside a steep edge they take in its tail.", "The rest of the states lies in shells that aren't named, such as most elements' outer s, or in no orbital, as between the atoms. Most metals' empty p shells aren't projected on, so their neighbours' counts and shares take in part of that weight.", "These states are calculated without spin–orbit coupling, which would split Hf 5d and Sn 5p."], "values": {"filled_shells": {"Hf 5d": {"electrons_per_atom": 2.7, "centre_eV": -3.03, "lower_mark_eV": -4.9, "upper_mark_eV": -0.4}, "Pd 4d": {"electrons_per_atom": 9.3, "centre_eV": -2.95, "lower_mark_eV": -4.8, "upper_mark_eV": -1.2}, "Sn 5s": {"electrons_per_atom": 1.4, "centre_eV": -7.94, "lower_mark_eV": -9.8, "upper_mark_eV": -1.8}, "Sn 5p": {"electrons_per_atom": 2.6, "centre_eV": -3.85, "lower_mark_eV": -6.1, "upper_mark_eV": -0.6}}, "states_at_the_fermi_level_per_eV_per_atom": 0.45, "mean_states_per_eV_per_atom_in_ranges_from_the_fermi_level": {"−1.5 to 0 eV": 0.84, "−0.3 to 0 eV": 0.51, "0 to 0.3 eV": 0.39, "0 to 1.5 eV": 0.29}, "shares_at_the_fermi_level_percent": {"Pd 4d": 41, "Sn 5p": 20, "Hf 5d": 14, "Sn 5s": 5, "the rest": 20}, "states_at_the_fermi_level_per_eV_per_atom_of_its_element": {"Hf 5d": 0.72, "Pd 4d": 0.26, "Sn 5s": 0.12, "Sn 5p": 0.49}}, "structure": {"cell": {"a": 14.455, "b": 4.082, "c": 6.515, "beta": 110.49}, "sites": [["Hf", "2a", 0, 0, 0], ["Pd", "4i", 0.0953, 0, 0.4511], ["Pd", "4i", 0.1754, 0, 0.9216], ["Pd", "4i", 0.3546, 0, 0.7973], ["Pd", "4i", 0.464, 0, 0.2641], ["Sn", "4i", 0.2914, 0, 0.3376]], "relaxed_in": "r²SCAN", "starting_structure": "a calculated one from the Alexandria database"}, "ground_state": {"method": "r²SCAN", "program": "our DFT code", "energy_above_hull_meV_per_atom": 76, "magnetic_order": "none"}, "notes_on_the_results": {"notes": ["Within 1.5 eV of the Fermi level the density of states, per eV and atom and averaged over about 0.1 eV, is highest (1.55) at the lower end of that range. Within 1.5 eV of the Fermi level it is lowest (0.20) at +1.15 eV."]}, "run_times": {"this_property": ["Our DFT code, r²SCAN single point with density of states (11 atoms, 486 k-points, 3,179-point k-mesh for the density of states): 4.0 min on 16 vCPUs (Intel Xeon)."]}}